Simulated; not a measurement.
{"formula": "NaGa2VO6", "space_group": "C2/c", "property": "electric field gradients and quadrupole couplings", "method": {"name": "r²SCAN", "program": "dft", "known_error": "In our tests on 74 crystals, 83 quadrupole couplings of various elements lay typically 10% from the measured ones, and within 25% four times in five, though small ones can be far off."}, "notes": ["The gradients are for atoms at rest. Vzz is the tensor's principal value of largest size. A coupling is the size of eQVzz/h, for the isotope's tabulated quadrupole moment Q (Stone, IAEA, INDC(NDS)-0833, 2021). A site's number counts its element's sites in the structure's order.", "The remaining notes are on the crystal's structure and ground state.", "In a chromate or an alkali metal's vanadate, the gap in r²SCAN can be too wide, as four were by 15 to 23% in our tests."], "values": {"sites": {"Na": {"Vzz_1e21_V_per_m2": -0.89, "asymmetry": 0.67, "isotope": "23Na", "quadrupole_coupling_size_MHz": 2.24, "highest_NQR_line_MHz": 1.2}, "Ga": {"Vzz_1e21_V_per_m2": -4.95, "asymmetry": 0.37, "Vzz_axis": "at 26° to its shortest bond (to O)", "isotope": "69Ga", "quadrupole_coupling_size_MHz": 20.5, "highest_NQR_line_MHz": 10.5}, "V": {"Vzz_1e21_V_per_m2": -3.13, "asymmetry": 0.01, "isotope": "51V", "quadrupole_coupling_size_MHz": 3.94, "highest_NQR_line_MHz": 0.844}, "O1": {"Vzz_1e21_V_per_m2": 4.99, "asymmetry": 0.5, "isotope": "17O", "quadrupole_coupling_size_MHz": 3.09, "highest_NQR_line_MHz": 0.887}, "O2": {"Vzz_1e21_V_per_m2": 6.89, "asymmetry": 0.68, "isotope": "17O", "quadrupole_coupling_size_MHz": 4.26, "highest_NQR_line_MHz": 1.19}, "O3": {"Vzz_1e21_V_per_m2": 4.55, "asymmetry": 0.33, "isotope": "17O", "quadrupole_coupling_size_MHz": 2.81, "highest_NQR_line_MHz": 0.827}}}, "structure": {"cell": {"a": 9.082, "b": 10.947, "c": 5.848, "beta": 114.77}, "sites": [["Na", "4e", 0, 0.104, 0.25], ["Ga", "8f", 0.1315, 0.4241, 0.1662], ["V", "4e", 0, 0.8143, 0.25], ["O", "8f", 0.096, 0.2653, 0.0231], ["O", "8f", 0.1186, 0.4394, 0.4729], ["O", "8f", 0.1326, 0.0898, 0.699]], "relaxed_in": "r²SCAN", "starting_structure": "a calculated one from the Alexandria database"}, "ground_state": {"method": "r²SCAN", "program": "dft", "energy_above_hull_meV_per_atom": 58, "magnetic_order": "none"}, "notes_on_the_results": {"notes": ["By Löwdin's projections, Ga's p orbital along the axis of Vzz holds 0.42 electrons, and the two across it 0.42 each on average. These counts move charge from anions to cations, so they compare only between sites with like neighbours, and to about 0.03 electron. In our tests an imbalance of under 0.2 electron followed the gradient poorly."]}, "run_times": {"this_property": ["r²SCAN single point with electric field gradients (20 atoms, 168 k-points): 14 s on 16 vCPUs (Intel Xeon).", "r²SCAN single point (20 atoms, 168 k-points): 16 s on 16 vCPUs (Intel Xeon).", "Together these used 8.0 vCPU-minutes."]}}